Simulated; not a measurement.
{"material": "amorphous Al₀.₅La₀.₅O₁.₂₉N₀.₁₄ on 4H-SiC", "family": "amorphous insulators on GaN and silicon carbide", "design": {"channel": "4H-SiC", "host": "Al", "guest": "La", "share": 0.5, "nitrogen": 0.1}, "what": "one periodic stack of amorphous Al₀.₅La₀.₅O₁.₂₉N₀.₁₄ and 4H-SiC(0001), with two interfaces", "formula": "Al20La20C120H24N6O63Si120", "method": "Quenched from the melt with the learned potential PET-MAD, and partly relaxed in r²SCAN with the channel's inner planes held. The barriers use this stack's line-up, HSE06 edges for the channel, and dielectric-dependent PBE0 edges for the vibrating glass. The channel is two mirrored halves, whose backs are capped with hydrogen and face each other across a gap.", "check_against_measurements": {"summary": "Barriers for holes were compared with 18 photoemission values from three groups, mostly of simple oxides on GaN. A change of insulator within one group's values was 0.63 eV off, against 1.03 eV for predicting no change, but among the metal oxides alone it was hardly better than predicting no change. Barriers for electrons failed the same check (1.6 eV off, no better than no change), and oxynitrides, the interface's own dipole and the other properties are unchecked.", "properties": {"barrier for holes": {"bar": "missed, with an error in a change of 0.63 eV, where 0.5 was allowed and predicting no change gives 1.03", "least_change_taken_as_resolved": "0.65 eV"}}, "failed": {"barrier for electrons": "an error in a change of 1.63 eV, against a bar of 0.50 and 1.60 for predicting no change"}}, "known_limit": "Against 12 measured cases on GaN and SiC, ten of this method's conduction edges were within about 0.8 eV, as often high as low. MgO's was about 3 eV too low, and that of an oxide of Al and Ti 1.5 eV too high. So a change in the barrier for electrons between insulators was no better than predicting none.", "caveats": ["By our own rule, a cell is partly crystallised if its cations' strongest Bragg peak is over half a perfect crystal's. Glassy ones have 0.15 to 0.4 of it, and some lie between.", "The hybrid's gaps of these glasses can miss those of real films by about 2 eV either way. Silica's is 9.9 eV against a measured 8.9 (Afanas'ev and Stesmans, 2000), and MgO's barriers on GaN are 2.3 eV for holes and 0.1 for electrons, against a measured 1.2 and 2.8 (Supardan and colleagues, 2019)."], "against_photoemission": "This very pair wasn't compared. In the check's Al₂O₃ on 4H-SiC, the insulator's conduction edge over the channel's valence edge is 0.82 eV below one group's measured value, and the barrier for holes is 0.71 eV above one group's measured value. In the check's Al₂Hf₂O₇ on 4H-SiC, the insulator's conduction edge over the channel's valence edge is 0.24 eV below one group's measured value, and the barrier for holes is 1.01 eV above one group's measured value. Nitrogen moves the valence edge, and this design may miss by another amount.", "quench_ps": 13.8, "partly_crystallised": false, "strongest_bragg_peak_of_the_cations": 0.226, "barriers_ev": {"electrons": 0.838, "holes": 1.181}, "r2scan_gap_at_one_k_point_ev": 2.922, "largest_force_left_ev_angstrom": 0.042, "structure_from_learned_potential": {"lattice_angstrom": [[9.228, 5.328, 0.0], [-9.228, 5.328, 0.0], [0.0, 0.0, 45.971]], "sites_fractional": [["Si", 0.0003, 0.4934, 0.5969], ["Si", 0.1657, 0.8286, 0.6004], ["Si", 0.0046, 0.0024, 0.5961], ["Si", 0.1702, 0.3323, 0.5956], ["Si", 0.3358, 0.6651, 0.5975], ["Si", 0.3395, 0.176, 0.5972], ["Si", 0.5045, 0.5061, 0.5945], ["Si", 0.6695, 0.8361, 0.5951], ["Si", 0.4977, 0.9974, 0.5982], ["Si", 0.6673, 0.3365, 0.596], ["Si", 0.8362, 0.6703, 0.5948], ["Si", 0.8288, 0.1609, 0.5925], ["C", 0.1667, 0.6638, 0.5843], ["C", 0.3318, 0.0004, 0.5853], ["C", 0.1704, 0.1674, 0.5824], ["C", 0.3348, 0.4998, 0.5825], ["C", 0.501, 0.8338, 0.5831], ["C", 0.5039, 0.3381, 0.5818], ["C", 0.6696, 0.6706, 0.5814], ["C", 0.8358, 0.9984, 0.5812], ["C", 0.6632, 0.1665, 0.5828], ["C", 0.8367, 0.5008, 0.5832], ["C", 0.0048, 0.8352, 0.5833], ["C", 0.0004, 0.3299, 0.5819], ["Si", 0.1665, 0.6665, 0.5423], ["Si", 0.3324, 0.9996, 0.5427], ["Si", 0.1675, 0.1666, 0.5414], ["Si", 0.3333, 0.5, 0.5413], ["Si", 0.4998, 0.8334, 0.5417], ["Si", 0.5004, 0.3338, 0.541], ["Si", 0.667, 0.6675, 0.5407], ["Si", 0.8338, 0.9992, 0.5406], ["Si", 0.665, 0.1664, 0.5413], ["Si", 0.8342, 0.5001, 0.5415], ["Si", 0.0017, 0.834, 0.5418], ["Si", 0.0005, 0.3333, 0.5409], ["C", 0.1667, 0.5, 0.5278], ["C", 0.3333, 0.8333, 0.5278], ["C", 0.1667, 1.0, 0.5278], ["C", 0.3333, 0.3333, 0.5278], ["C", 0.5, 0.6667, 0.5278], ["C", 0.5, 0.1667, 0.5278], ["C", 0.6667, 0.5, 0.5278], ["C", 0.8333, 0.8333, 0.5278], ["C", 0.6667, 1.0, 0.5278], ["C", 0.8333, 0.3333, 0.5278], ["C", 0.0, 0.6667, 0.5278], ["C", 0.0, 0.1667, 0.5278], ["Si", 0.1667, 0.5, 0.4866], ["Si", 0.3333, 0.8333, 0.4866], ["Si", 0.1667, 1.0, 0.4866], ["Si", 0.3333, 0.3333, 0.4866], ["Si", 0.5, 0.6667, 0.4866], ["Si", 0.5, 0.1667, 0.4866], ["Si", 0.6667, 0.5, 0.4866], ["Si", 0.8333, 0.8333, 0.4866], ["Si", 0.6667, 1.0, 0.4866], ["Si", 0.8333, 0.3333, 0.4866], ["Si", 0.0, 0.6667, 0.4866], ["Si", 0.0, 0.1667, 0.4866], ["C", 0.1667, 0.6667, 0.4729], ["C", 0.3333, 0.0, 0.4729], ["C", 0.1667, 0.1667, 0.4729], ["C", 0.3333, 0.5, 0.4729], ["C", 0.5, 0.8333, 0.4729], ["C", 0.5, 0.3333, 0.4729], ["C", 0.6667, 0.6667, 0.4729], ["C", 0.8333, 0.0, 0.4729], ["C", 0.6667, 0.1667, 0.4729], ["C", 0.8333, 0.5, 0.4729], ["C", 0.0, 0.8333, 0.4729], ["C", 0.0, 0.3333, 0.4729], ["Si", 0.1667, 0.6667, 0.4318], ["Si", 0.3333, 0.0, 0.4318], ["Si", 0.1667, 0.1667, 0.4318], ["Si", 0.3333, 0.5, 0.4318], ["Si", 0.5, 0.8333, 0.4318], ["Si", 0.5, 0.3333, 0.4318], ["Si", 0.6667, 0.6667, 0.4318], ["Si", 0.8333, 0.0, 0.4318], ["Si", 0.6667, 0.1667, 0.4318], ["Si", 0.8333, 0.5, 0.4318], ["Si", 0.0, 0.8333, 0.4318], ["Si", 0.0, 0.3333, 0.4318], ["C", 1.0, 0.5, 0.4182], ["C", 0.1667, 0.8333, 0.4182], ["C", 0.0, 0.0, 0.4182], ["C", 0.1667, 0.3333, 0.4182], ["C", 0.3333, 0.6667, 0.4182], ["C", 0.3333, 0.1667, 0.4182], ["C", 0.5, 0.5, 0.4182], ["C", 0.6667, 0.8333, 0.4182], ["C", 0.5, 1.0, 0.4182], ["C", 0.6667, 0.3333, 0.4182], ["C", 0.8333, 0.6667, 0.4182], ["C", 0.8333, 0.1667, 0.4182], ["Si", 1.0, 0.5, 0.377], ["Si", 0.1667, 0.8333, 0.377], ["Si", 0.0, 0.0, 0.377], ["Si", 0.1667, 0.3333, 0.377], ["Si", 0.3333, 0.6667, 0.377], ["Si", 0.3333, 0.1667, 0.377], ["Si", 0.5, 0.5, 0.377], ["Si", 0.6667, 0.8333, 0.377], ["Si", 0.5, 1.0, 0.377], ["Si", 0.6667, 0.3333, 0.377], ["Si", 0.8333, 0.6667, 0.377], ["Si", 0.8333, 0.1667, 0.377], ["C", 0.1667, 0.6667, 0.3633], ["C", 0.3333, 0.0, 0.3633], ["C", 0.1667, 0.1667, 0.3633], ["C", 0.3333, 0.5, 0.3633], ["C", 0.5, 0.8333, 0.3633], ["C", 0.5, 0.3333, 0.3633], ["C", 0.6667, 0.6667, 0.3633], ["C", 0.8333, 0.0, 0.3633], ["C", 0.6667, 0.1667, 0.3633], ["C", 0.8333, 0.5, 0.3633], ["C", 0.0, 0.8333, 0.3633], ["C", 0.0, 0.3333, 0.3633], ["H", 0.1667, 0.6667, 0.34], ["H", 0.3333, 0.0, 0.34], ["H", 0.1667, 0.1667, 0.34], ["H", 0.3333, 0.5, 0.34], ["H", 0.5, 0.8333, 0.34], ["H", 0.5, 0.3333, 0.34], ["H", 0.6667, 0.6667, 0.34], ["H", 0.8333, 0.0, 0.34], ["H", 0.6667, 0.1667, 0.34], ["H", 0.8333, 0.5, 0.34], ["H", 0.0, 0.8333, 0.34], ["H", 0.0, 0.3333, 0.34], ["Si", 0.9943, 0.4968, 0.0003], ["Si", 0.1618, 0.833, 0.9982], ["Si", 0.9957, 0.0016, 0.0005], ["Si", 0.1644, 0.331, 0.0002], ["Si", 0.3273, 0.6617, 0.0012], ["Si", 0.3324, 0.1731, 0.998], ["Si", 0.5043, 0.5049, 0.0031], ["Si", 0.6632, 0.8328, 0.9997], ["Si", 0.496, 0.9997, 0.9996], ["Si", 0.6625, 0.3352, 0.9985], ["Si", 0.8354, 0.6655, 0.9996], ["Si", 0.8236, 0.1595, 0.0013], ["C", 0.1625, 0.6658, 0.0131], ["C", 0.3304, 0.0016, 0.0117], ["C", 0.1654, 0.1667, 0.0136], ["C", 0.3316, 0.4981, 0.0143], ["C", 0.496, 0.8328, 0.013], ["C", 0.4991, 0.3349, 0.0139], ["C", 0.6714, 0.6719, 0.0142], ["C", 0.8278, 0.9968, 0.0145], ["C", 0.6603, 0.1671, 0.0134], ["C", 0.8295, 0.4978, 0.0137], ["C", 0.9985, 0.834, 0.0132], ["C", 0.9962, 0.3301, 0.013], ["Si", 0.1657, 0.6668, 0.0546], ["Si", 0.3327, 0.0005, 0.054], ["Si", 0.167, 0.1667, 0.0546], ["Si", 0.3326, 0.4992, 0.0553], ["Si", 0.4996, 0.8338, 0.0547], ["Si", 0.4999, 0.333, 0.0549], ["Si", 0.6686, 0.6684, 0.0551], ["Si", 0.8322, 0.9989, 0.0552], ["Si", 0.6651, 0.167, 0.0547], ["Si", 0.8322, 0.4994, 0.0547], ["Si", 0.9998, 0.8333, 0.0545], ["Si", 0.9994, 0.3327, 0.0546], ["C", 0.1667, 0.5, 0.0683], ["C", 0.3333, 0.8333, 0.0683], ["C", 0.1667, 1.0, 0.0683], ["C", 0.3333, 0.3333, 0.0683], ["C", 0.5, 0.6667, 0.0683], ["C", 0.5, 0.1667, 0.0683], ["C", 0.6667, 0.5, 0.0683], ["C", 0.8333, 0.8333, 0.0683], ["C", 0.6667, 1.0, 0.0683], ["C", 0.8333, 0.3333, 0.0683], ["C", 0.0, 0.6667, 0.0683], ["C", 0.0, 0.1667, 0.0683], ["Si", 0.1667, 0.5, 0.1095], ["Si", 0.3333, 0.8333, 0.1095], ["Si", 0.1667, 1.0, 0.1095], ["Si", 0.3333, 0.3333, 0.1095], ["Si", 0.5, 0.6667, 0.1095], ["Si", 0.5, 0.1667, 0.1095], ["Si", 0.6667, 0.5, 0.1095], ["Si", 0.8333, 0.8333, 0.1095], ["Si", 0.6667, 1.0, 0.1095], ["Si", 0.8333, 0.3333, 0.1095], ["Si", 0.0, 0.6667, 0.1095], ["Si", 0.0, 0.1667, 0.1095], ["C", 0.1667, 0.6667, 0.1233], ["C", 0.3333, 0.0, 0.1233], ["C", 0.1667, 0.1667, 0.1233], ["C", 0.3333, 0.5, 0.1233], ["C", 0.5, 0.8333, 0.1233], ["C", 0.5, 0.3333, 0.1233], ["C", 0.6667, 0.6667, 0.1233], ["C", 0.8333, 0.0, 0.1233], ["C", 0.6667, 0.1667, 0.1233], ["C", 0.8333, 0.5, 0.1233], ["C", 0.0, 0.8333, 0.1233], ["C", 0.0, 0.3333, 0.1233], ["Si", 0.1667, 0.6667, 0.1643], ["Si", 0.3333, 0.0, 0.1643], ["Si", 0.1667, 0.1667, 0.1643], ["Si", 0.3333, 0.5, 0.1643], ["Si", 0.5, 0.8333, 0.1643], ["Si", 0.5, 0.3333, 0.1643], ["Si", 0.6667, 0.6667, 0.1643], ["Si", 0.8333, 0.0, 0.1643], ["Si", 0.6667, 0.1667, 0.1643], ["Si", 0.8333, 0.5, 0.1643], ["Si", 0.0, 0.8333, 0.1643], ["Si", 0.0, 0.3333, 0.1643], ["C", 1.0, 0.5, 0.1779], ["C", 0.1667, 0.8333, 0.1779], ["C", 0.0, 0.0, 0.1779], ["C", 0.1667, 0.3333, 0.1779], ["C", 0.3333, 0.6667, 0.1779], ["C", 0.3333, 0.1667, 0.1779], ["C", 0.5, 0.5, 0.1779], ["C", 0.6667, 0.8333, 0.1779], ["C", 0.5, 1.0, 0.1779], ["C", 0.6667, 0.3333, 0.1779], ["C", 0.8333, 0.6667, 0.1779], ["C", 0.8333, 0.1667, 0.1779], ["Si", 1.0, 0.5, 0.2191], ["Si", 0.1667, 0.8333, 0.2191], ["Si", 0.0, 0.0, 0.2191], ["Si", 0.1667, 0.3333, 0.2191], ["Si", 0.3333, 0.6667, 0.2191], ["Si", 0.3333, 0.1667, 0.2191], ["Si", 0.5, 0.5, 0.2191], ["Si", 0.6667, 0.8333, 0.2191], ["Si", 0.5, 1.0, 0.2191], ["Si", 0.6667, 0.3333, 0.2191], ["Si", 0.8333, 0.6667, 0.2191], ["Si", 0.8333, 0.1667, 0.2191], ["C", 0.1667, 0.6667, 0.2328], ["C", 0.3333, 0.0, 0.2328], ["C", 0.1667, 0.1667, 0.2328], ["C", 0.3333, 0.5, 0.2328], ["C", 0.5, 0.8333, 0.2328], ["C", 0.5, 0.3333, 0.2328], ["C", 0.6667, 0.6667, 0.2328], ["C", 0.8333, 0.0, 0.2328], ["C", 0.6667, 0.1667, 0.2328], ["C", 0.8333, 0.5, 0.2328], ["C", 0.0, 0.8333, 0.2328], ["C", 0.0, 0.3333, 0.2328], ["H", 0.1667, 0.6667, 0.2561], ["H", 0.3333, 0.0, 0.2561], ["H", 0.1667, 0.1667, 0.2561], ["H", 0.3333, 0.5, 0.2561], ["H", 0.5, 0.8333, 0.2561], ["H", 0.5, 0.3333, 0.2561], ["H", 0.6667, 0.6667, 0.2561], ["H", 0.8333, 0.0, 0.2561], ["H", 0.6667, 0.1667, 0.2561], ["H", 0.8333, 0.5, 0.2561], ["H", 0.0, 0.8333, 0.2561], ["H", 0.0, 0.3333, 0.2561], ["Al", 0.53, 0.38, 0.651], ["O", 0.484, 0.9893, 0.6971], ["O", 0.707, 0.5227, 0.9163], ["O", 0.5037, 0.5653, 0.751], ["N", 0.7424, 0.4548, 0.8499], ["N", 0.3504, 0.1963, 0.9607], ["O", 0.7696, 0.8405, 0.737], ["La", 0.5234, 0.2022, 0.8473], ["La", 0.0388, 0.6232, 0.7489], ["Al", 0.6927, 0.6894, 0.6505], ["Al", 0.7934, 0.8269, 0.8588], ["N", 0.1457, 0.1454, 0.9103], ["La", 0.9235, 0.5943, 0.6697], ["O", 0.1912, 0.8958, 0.9043], ["O", 0.3439, 0.6629, 0.6325], ["N", 0.3996, 0.4584, 0.9211], ["O", 0.4718, 0.2702, 0.6829], ["La", 0.5453, 0.8703, 0.8215], ["O", 0.4282, 0.6111, 0.8218], ["Al", 0.2599, 0.2781, 0.9383], ["La", 0.6425, 0.5629, 0.8103], ["O", 0.8981, 0.6832, 0.7173], ["O", 0.8281, 0.675, 0.6301], ["O", 0.1994, 0.5042, 0.7554], ["Al", 0.8558, 0.9971, 0.6528], ["O", 0.4458, 0.316, 0.8083], ["O", 0.4998, 0.005, 0.9614], ["Al", 0.887, 0.8442, 0.711], ["O", 0.6896, 0.8426, 0.6317], ["N", 0.6544, 0.3405, 0.9596], ["O", 0.7014, 0.0719, 0.9139], ["O", 0.5281, 0.5341, 0.9679], ["O", 0.7955, 0.132, 0.9667], ["O", 0.9861, 0.455, 0.6331], ["O", 0.6804, 0.4365, 0.7711], ["O", 0.1632, 0.3266, 0.9641], ["O", 0.6849, 0.9007, 0.8676], ["La", 0.9824, 0.8699, 0.93], ["La", 0.1618, 0.0419, 0.7592], ["Al", 0.6001, 0.9352, 0.9389], ["O", 0.266, 0.3855, 0.7075], ["O", 0.8914, 0.7592, 0.88], ["La", 0.3869, 0.5714, 0.8744], ["O", 0.4646, 0.1737, 0.9088], ["Al", 0.7569, 0.0797, 0.8775], ["O", 0.8133, 0.84, 0.6757], ["O", 0.723, 0.1578, 0.847], ["O", 0.3918, 0.9323, 0.8401], ["O", 0.2735, 0.1007, 0.8612], ["Al", 0.9668, 0.9757, 0.8145], ["La", 0.9511, 0.4274, 0.8597], ["O", 0.1103, 0.6015, 0.7008], ["La", 0.8276, 0.2055, 0.7919], ["Al", 0.0968, 0.178, 0.8726], ["O", 0.0178, 0.1274, 0.7919], ["Al", 0.5893, 0.7596, 0.7448], ["O", 0.3601, 0.2211, 0.632], ["O", 0.2122, 0.855, 0.7527], ["O", 0.9447, 0.2094, 0.8828], ["O", 0.4693, 0.7676, 0.9201], ["La", 0.1964, 0.6945, 0.9251], ["O", 0.0175, 0.4063, 0.8128], ["O", 0.6394, 0.8228, 0.9632], ["Al", 0.7422, 0.5708, 0.8787], ["O", 0.6595, 0.3447, 0.6321], ["La", 0.6152, 0.438, 0.7212], ["O", 0.4971, 0.9909, 0.6337], ["La", 0.6437, 0.1659, 0.669], ["O", 0.785, 0.8288, 0.8188], ["O", 0.6557, 0.5444, 0.6747], ["O", 0.1573, 0.325, 0.6314], ["La", 0.9508, 0.2662, 0.9332], ["O", 0.5747, 0.8718, 0.7715], ["Al", 0.4953, 0.163, 0.946], ["O", 0.9802, 0.4889, 0.9646], ["O", 0.9799, 0.0119, 0.8526], ["O", 0.1563, 0.8062, 0.6359], ["O", 0.8254, 0.1477, 0.6286], ["O", 0.6312, 0.6345, 0.863], ["La", 0.4545, 0.9699, 0.7452], ["O", 0.9859, 0.009, 0.9656], ["Al", 0.9892, 0.2933, 0.6442], ["La", 0.3287, 0.7806, 0.6705], ["O", 0.572, 0.1375, 0.7925], ["O", 0.1514, 0.8264, 0.9627], ["O", 0.5257, 0.525, 0.6305], ["O", 0.8452, 0.6528, 0.9637], ["O", 0.4414, 0.7246, 0.7197], ["Al", 0.5285, 0.2675, 0.7803], ["O", 0.0036, 0.0141, 0.6318], ["O", 0.7986, 0.3775, 0.695], ["O", 0.1872, 0.6364, 0.8752], ["O", 0.2059, 0.3466, 0.8545], ["N", 0.9442, 0.1706, 0.6762], ["La", 0.2032, 0.1812, 0.6751], ["O", 0.325, 0.6445, 0.9657], ["O", 0.0652, 0.0007, 0.7129], ["O", 0.4165, 0.188, 0.7499], ["Al", 0.5488, 0.4323, 0.9385], ["La", 0.0111, 0.343, 0.714], ["Al", 0.3424, 0.5377, 0.7314], ["O", 0.934, 0.4783, 0.9129], ["Al", 0.829, 0.4933, 0.9425], ["O", 0.0768, 0.9055, 0.8038], ["La", 0.2279, 0.4015, 0.8031], ["Al", 0.2786, 0.088, 0.8991], ["O", 0.8793, 0.327, 0.7526], ["La", 0.1603, 0.8529, 0.8501], ["Al", 0.4597, 0.6296, 0.945]]}, "structure_after_r2scan": {"lattice_angstrom": [[9.228, 5.328, 0.0], [-9.228, 5.328, 0.0], [0.0, 0.0, 45.971]], "sites_fractional": [["Si", 0.9998, 0.4925, 0.5966], ["Si", 0.1652, 0.8273, 0.6002], ["Si", 0.0043, 0.0013, 0.5959], ["Si", 0.17, 0.3315, 0.5954], ["Si", 0.3357, 0.6642, 0.5973], ["Si", 0.3388, 0.1748, 0.5971], ["Si", 0.5037, 0.5047, 0.5945], ["Si", 0.6692, 0.835, 0.595], ["Si", 0.4971, 0.9962, 0.5979], ["Si", 0.6668, 0.3359, 0.5957], ["Si", 0.8356, 0.6693, 0.5947], ["Si", 0.8285, 0.16, 0.5924], ["C", 0.1666, 0.6629, 0.5841], ["C", 0.3315, 0.9997, 0.5852], ["C", 0.1699, 0.1666, 0.5823], ["C", 0.3344, 0.4989, 0.5824], ["C", 0.501, 0.833, 0.5829], ["C", 0.5032, 0.3371, 0.5816], ["C", 0.6689, 0.6694, 0.5813], ["C", 0.8353, 0.9977, 0.5811], ["C", 0.6633, 0.1659, 0.5827], ["C", 0.8364, 0.5003, 0.583], ["C", 0.0042, 0.8342, 0.5831], ["C", 0.0, 0.3291, 0.5818], ["Si", 0.1664, 0.6662, 0.5424], ["Si", 0.3322, 0.9995, 0.5428], ["Si", 0.1674, 0.1664, 0.5414], ["Si", 0.3333, 0.4997, 0.5414], ["Si", 0.4999, 0.8332, 0.5418], ["Si", 0.5003, 0.3337, 0.5411], ["Si", 0.6669, 0.6674, 0.5408], ["Si", 0.8337, 0.9989, 0.5407], ["Si", 0.665, 0.1663, 0.5414], ["Si", 0.8342, 0.5001, 0.5415], ["Si", 0.0017, 0.8339, 0.5418], ["Si", 0.0005, 0.333, 0.541], ["C", 0.1667, 0.5, 0.5278], ["C", 0.3333, 0.8333, 0.5278], ["C", 0.1667, 1.0, 0.5278], ["C", 0.3333, 0.3333, 0.5278], ["C", 0.5, 0.6667, 0.5278], ["C", 0.5, 0.1667, 0.5278], ["C", 0.6667, 0.5, 0.5278], ["C", 0.8333, 0.8333, 0.5278], ["C", 0.6667, 1.0, 0.5278], ["C", 0.8333, 0.3333, 0.5278], ["C", 0.0, 0.6667, 0.5278], ["C", 0.0, 0.1667, 0.5278], ["Si", 0.1667, 0.5, 0.4866], ["Si", 0.3333, 0.8333, 0.4866], ["Si", 0.1667, 1.0, 0.4866], ["Si", 0.3333, 0.3333, 0.4866], ["Si", 0.5, 0.6667, 0.4866], ["Si", 0.5, 0.1667, 0.4866], ["Si", 0.6667, 0.5, 0.4866], ["Si", 0.8333, 0.8333, 0.4866], ["Si", 0.6667, 1.0, 0.4866], ["Si", 0.8333, 0.3333, 0.4866], ["Si", 0.0, 0.6667, 0.4866], ["Si", 0.0, 0.1667, 0.4866], ["C", 0.1667, 0.6667, 0.4729], ["C", 0.3333, 0.0, 0.4729], ["C", 0.1667, 0.1667, 0.4729], ["C", 0.3333, 0.5, 0.4729], ["C", 0.5, 0.8333, 0.4729], ["C", 0.5, 0.3333, 0.4729], ["C", 0.6667, 0.6667, 0.4729], ["C", 0.8333, 0.0, 0.4729], ["C", 0.6667, 0.1667, 0.4729], ["C", 0.8333, 0.5, 0.4729], ["C", 0.0, 0.8333, 0.4729], ["C", 0.0, 0.3333, 0.4729], ["Si", 0.1667, 0.6667, 0.4318], ["Si", 0.3333, 0.0, 0.4318], ["Si", 0.1667, 0.1667, 0.4318], ["Si", 0.3333, 0.5, 0.4318], ["Si", 0.5, 0.8333, 0.4318], ["Si", 0.5, 0.3333, 0.4318], ["Si", 0.6667, 0.6667, 0.4318], ["Si", 0.8333, 0.0, 0.4318], ["Si", 0.6667, 0.1667, 0.4318], ["Si", 0.8333, 0.5, 0.4318], ["Si", 0.0, 0.8333, 0.4318], ["Si", 0.0, 0.3333, 0.4318], ["C", 1.0, 0.5, 0.4182], ["C", 0.1667, 0.8333, 0.4182], ["C", 0.0, 0.0, 0.4182], ["C", 0.1667, 0.3333, 0.4182], ["C", 0.3333, 0.6667, 0.4182], ["C", 0.3333, 0.1667, 0.4182], ["C", 0.5, 0.5, 0.4182], ["C", 0.6667, 0.8333, 0.4182], ["C", 0.5, 1.0, 0.4182], ["C", 0.6667, 0.3333, 0.4182], ["C", 0.8333, 0.6667, 0.4182], ["C", 0.8333, 0.1667, 0.4182], ["Si", 1.0, 0.5, 0.377], ["Si", 0.1667, 0.8333, 0.377], ["Si", 0.0, 0.0, 0.377], ["Si", 0.1667, 0.3333, 0.377], ["Si", 0.3333, 0.6667, 0.377], ["Si", 0.3333, 0.1667, 0.377], ["Si", 0.5, 0.5, 0.377], ["Si", 0.6667, 0.8333, 0.377], ["Si", 0.5, 1.0, 0.377], ["Si", 0.6667, 0.3333, 0.377], ["Si", 0.8333, 0.6667, 0.377], ["Si", 0.8333, 0.1667, 0.377], ["C", 0.1667, 0.6667, 0.3633], ["C", 0.3333, 0.0, 0.3633], ["C", 0.1667, 0.1667, 0.3633], ["C", 0.3333, 0.5, 0.3633], ["C", 0.5, 0.8333, 0.3633], ["C", 0.5, 0.3333, 0.3633], ["C", 0.6667, 0.6667, 0.3633], ["C", 0.8333, 0.0, 0.3633], ["C", 0.6667, 0.1667, 0.3633], ["C", 0.8333, 0.5, 0.3633], ["C", 0.0, 0.8333, 0.3633], ["C", 0.0, 0.3333, 0.3633], ["H", 0.1667, 0.6667, 0.34], ["H", 0.3333, 0.0, 0.34], ["H", 0.1667, 0.1667, 0.34], ["H", 0.3333, 0.5, 0.34], ["H", 0.5, 0.8333, 0.34], ["H", 0.5, 0.3333, 0.34], ["H", 0.6667, 0.6667, 0.34], ["H", 0.8333, 0.0, 0.34], ["H", 0.6667, 0.1667, 0.34], ["H", 0.8333, 0.5, 0.34], ["H", 0.0, 0.8333, 0.34], ["H", 0.0, 0.3333, 0.34], ["Si", 0.9953, 0.4968, 0.0005], ["Si", 0.1633, 0.833, 0.9984], ["Si", 0.9962, 0.0021, 0.0004], ["Si", 0.1658, 0.3312, 0.0001], ["Si", 0.3289, 0.6619, 0.001], ["Si", 0.3329, 0.1726, 0.9981], ["Si", 0.5051, 0.5045, 0.0029], ["Si", 0.6641, 0.832, 0.0002], ["Si", 0.4966, 0.0001, 0.9998], ["Si", 0.6646, 0.3369, 0.9985], ["Si", 0.8371, 0.6669, 0.9995], ["Si", 0.8221, 0.1567, 0.0012], ["C", 0.1637, 0.6654, 0.0131], ["C", 0.3311, 0.0014, 0.0119], ["C", 0.1658, 0.1667, 0.0136], ["C", 0.3326, 0.4981, 0.0143], ["C", 0.4968, 0.8331, 0.0131], ["C", 0.4999, 0.3349, 0.014], ["C", 0.6718, 0.6711, 0.0143], ["C", 0.8284, 0.9962, 0.0147], ["C", 0.6613, 0.1676, 0.0134], ["C", 0.8311, 0.499, 0.0139], ["C", 0.9997, 0.835, 0.0132], ["C", 0.996, 0.3288, 0.0127], ["Si", 0.1659, 0.6667, 0.0545], ["Si", 0.3328, 0.0004, 0.054], ["Si", 0.167, 0.1667, 0.0545], ["Si", 0.3328, 0.499, 0.0551], ["Si", 0.4996, 0.8338, 0.0547], ["Si", 0.5001, 0.3331, 0.0548], ["Si", 0.6688, 0.6683, 0.0551], ["Si", 0.8322, 0.9986, 0.0552], ["Si", 0.6653, 0.1672, 0.0546], ["Si", 0.8323, 0.4995, 0.0547], ["Si", 0.9999, 0.8335, 0.0544], ["Si", 0.9992, 0.3321, 0.0544], ["C", 0.1667, 0.5, 0.0683], ["C", 0.3333, 0.8333, 0.0683], ["C", 0.1667, 1.0, 0.0683], ["C", 0.3333, 0.3333, 0.0683], ["C", 0.5, 0.6667, 0.0683], ["C", 0.5, 0.1667, 0.0683], ["C", 0.6667, 0.5, 0.0683], ["C", 0.8333, 0.8333, 0.0683], ["C", 0.6667, 1.0, 0.0683], ["C", 0.8333, 0.3333, 0.0683], ["C", 0.0, 0.6667, 0.0683], ["C", 0.0, 0.1667, 0.0683], ["Si", 0.1667, 0.5, 0.1095], ["Si", 0.3333, 0.8333, 0.1095], ["Si", 0.1667, 1.0, 0.1095], ["Si", 0.3333, 0.3333, 0.1095], ["Si", 0.5, 0.6667, 0.1095], ["Si", 0.5, 0.1667, 0.1095], ["Si", 0.6667, 0.5, 0.1095], ["Si", 0.8333, 0.8333, 0.1095], ["Si", 0.6667, 1.0, 0.1095], ["Si", 0.8333, 0.3333, 0.1095], ["Si", 0.0, 0.6667, 0.1095], ["Si", 0.0, 0.1667, 0.1095], ["C", 0.1667, 0.6667, 0.1233], ["C", 0.3333, 0.0, 0.1233], ["C", 0.1667, 0.1667, 0.1233], ["C", 0.3333, 0.5, 0.1233], ["C", 0.5, 0.8333, 0.1233], ["C", 0.5, 0.3333, 0.1233], ["C", 0.6667, 0.6667, 0.1233], ["C", 0.8333, 0.0, 0.1233], ["C", 0.6667, 0.1667, 0.1233], ["C", 0.8333, 0.5, 0.1233], ["C", 0.0, 0.8333, 0.1233], ["C", 0.0, 0.3333, 0.1233], ["Si", 0.1667, 0.6667, 0.1643], ["Si", 0.3333, 0.0, 0.1643], ["Si", 0.1667, 0.1667, 0.1643], ["Si", 0.3333, 0.5, 0.1643], ["Si", 0.5, 0.8333, 0.1643], ["Si", 0.5, 0.3333, 0.1643], ["Si", 0.6667, 0.6667, 0.1643], ["Si", 0.8333, 0.0, 0.1643], ["Si", 0.6667, 0.1667, 0.1643], ["Si", 0.8333, 0.5, 0.1643], ["Si", 0.0, 0.8333, 0.1643], ["Si", 0.0, 0.3333, 0.1643], ["C", 1.0, 0.5, 0.1779], ["C", 0.1667, 0.8333, 0.1779], ["C", 0.0, 0.0, 0.1779], ["C", 0.1667, 0.3333, 0.1779], ["C", 0.3333, 0.6667, 0.1779], ["C", 0.3333, 0.1667, 0.1779], ["C", 0.5, 0.5, 0.1779], ["C", 0.6667, 0.8333, 0.1779], ["C", 0.5, 1.0, 0.1779], ["C", 0.6667, 0.3333, 0.1779], ["C", 0.8333, 0.6667, 0.1779], ["C", 0.8333, 0.1667, 0.1779], ["Si", 1.0, 0.5, 0.2191], ["Si", 0.1667, 0.8333, 0.2191], ["Si", 0.0, 0.0, 0.2191], ["Si", 0.1667, 0.3333, 0.2191], ["Si", 0.3333, 0.6667, 0.2191], ["Si", 0.3333, 0.1667, 0.2191], ["Si", 0.5, 0.5, 0.2191], ["Si", 0.6667, 0.8333, 0.2191], ["Si", 0.5, 1.0, 0.2191], ["Si", 0.6667, 0.3333, 0.2191], ["Si", 0.8333, 0.6667, 0.2191], ["Si", 0.8333, 0.1667, 0.2191], ["C", 0.1667, 0.6667, 0.2328], ["C", 0.3333, 0.0, 0.2328], ["C", 0.1667, 0.1667, 0.2328], ["C", 0.3333, 0.5, 0.2328], ["C", 0.5, 0.8333, 0.2328], ["C", 0.5, 0.3333, 0.2328], ["C", 0.6667, 0.6667, 0.2328], ["C", 0.8333, 0.0, 0.2328], ["C", 0.6667, 0.1667, 0.2328], ["C", 0.8333, 0.5, 0.2328], ["C", 0.0, 0.8333, 0.2328], ["C", 0.0, 0.3333, 0.2328], ["H", 0.1667, 0.6667, 0.2561], ["H", 0.3333, 0.0, 0.2561], ["H", 0.1667, 0.1667, 0.2561], ["H", 0.3333, 0.5, 0.2561], ["H", 0.5, 0.8333, 0.2561], ["H", 0.5, 0.3333, 0.2561], ["H", 0.6667, 0.6667, 0.2561], ["H", 0.8333, 0.0, 0.2561], ["H", 0.6667, 0.1667, 0.2561], ["H", 0.8333, 0.5, 0.2561], ["H", 0.0, 0.8333, 0.2561], ["H", 0.0, 0.3333, 0.2561], ["Al", 0.5306, 0.3794, 0.6511], ["O", 0.4922, 0.9907, 0.6969], ["O", 0.7156, 0.528, 0.9161], ["O", 0.5018, 0.5558, 0.749], ["N", 0.7631, 0.4634, 0.8495], ["N", 0.3515, 0.1949, 0.9608], ["O", 0.7688, 0.8346, 0.7367], ["La", 0.5397, 0.2057, 0.8474], ["La", 0.049, 0.621, 0.7478], ["Al", 0.693, 0.6878, 0.6505], ["Al", 0.8102, 0.8349, 0.8594], ["N", 0.1587, 0.1529, 0.9098], ["La", 0.9288, 0.5978, 0.669], ["O", 0.2101, 0.9072, 0.9046], ["O", 0.3447, 0.6602, 0.6322], ["N", 0.4074, 0.4652, 0.9209], ["O", 0.4724, 0.2699, 0.6829], ["La", 0.5664, 0.8789, 0.8208], ["O", 0.4447, 0.6187, 0.8223], ["Al", 0.2677, 0.2836, 0.9384], ["La", 0.6616, 0.5684, 0.8116], ["O", 0.9019, 0.6815, 0.7168], ["O", 0.8273, 0.6737, 0.6299], ["O", 0.2033, 0.4999, 0.7544], ["Al", 0.8565, 0.994, 0.6527], ["O", 0.465, 0.3225, 0.8094], ["O", 0.5012, 0.0081, 0.9617], ["Al", 0.8894, 0.8419, 0.7111], ["O", 0.6909, 0.841, 0.6316], ["N", 0.6595, 0.3446, 0.9597], ["O", 0.7063, 0.0788, 0.9139], ["O", 0.5312, 0.5334, 0.9677], ["O", 0.7886, 0.1223, 0.9665], ["O", 0.9841, 0.4529, 0.6328], ["O", 0.694, 0.4427, 0.7715], ["O", 0.1664, 0.328, 0.9639], ["O", 0.699, 0.9039, 0.8693], ["La", 0.0008, 0.8797, 0.9304], ["La", 0.1719, 0.043, 0.7592], ["Al", 0.6121, 0.9464, 0.9405], ["O", 0.2604, 0.3796, 0.7057], ["O", 0.9089, 0.7671, 0.8803], ["La", 0.4049, 0.5844, 0.8748], ["O", 0.4775, 0.1909, 0.9092], ["Al", 0.7672, 0.0833, 0.8782], ["O", 0.816, 0.8386, 0.6757], ["O", 0.7388, 0.1595, 0.8468], ["O", 0.4096, 0.9354, 0.8394], ["O", 0.2939, 0.105, 0.8607], ["Al", 0.9843, 0.988, 0.8153], ["La", 0.9717, 0.4371, 0.8606], ["O", 0.1157, 0.6006, 0.6991], ["La", 0.8466, 0.2243, 0.7929], ["Al", 0.1045, 0.1893, 0.8736], ["O", 0.0335, 0.1385, 0.7922], ["Al", 0.5873, 0.7504, 0.7436], ["O", 0.3593, 0.2191, 0.6319], ["O", 0.2232, 0.8571, 0.7526], ["O", 0.9532, 0.2163, 0.8848], ["O", 0.4803, 0.7771, 0.9205], ["La", 0.2111, 0.7039, 0.9252], ["O", 0.0373, 0.4277, 0.8123], ["O", 0.6403, 0.8212, 0.9636], ["Al", 0.7608, 0.5777, 0.8789], ["O", 0.6583, 0.3437, 0.6318], ["La", 0.6259, 0.4376, 0.7211], ["O", 0.4961, 0.9888, 0.6333], ["La", 0.6465, 0.1656, 0.6676], ["O", 0.8021, 0.8394, 0.8195], ["O", 0.6567, 0.5434, 0.6746], ["O", 0.1566, 0.3237, 0.6312], ["La", 0.952, 0.271, 0.9348], ["O", 0.5699, 0.8589, 0.7708], ["Al", 0.5003, 0.1684, 0.9463], ["O", 0.9803, 0.487, 0.9649], ["O", 0.9935, 0.0246, 0.8533], ["O", 0.1558, 0.8043, 0.6358], ["O", 0.8254, 0.1463, 0.6284], ["O", 0.6498, 0.641, 0.8632], ["La", 0.4668, 0.9745, 0.7453], ["O", 0.9851, 0.0106, 0.9654], ["Al", 0.9889, 0.2918, 0.6438], ["La", 0.3338, 0.7803, 0.67], ["O", 0.5894, 0.144, 0.7927], ["O", 0.1557, 0.8273, 0.9629], ["O", 0.5259, 0.5233, 0.6305], ["O", 0.8505, 0.6574, 0.9637], ["O", 0.443, 0.7175, 0.7177], ["Al", 0.543, 0.2732, 0.7808], ["O", 0.0037, 0.0119, 0.6315], ["O", 0.8021, 0.3765, 0.6938], ["O", 0.2024, 0.6441, 0.8758], ["O", 0.2122, 0.3569, 0.8552], ["N", 0.9438, 0.1681, 0.6757], ["La", 0.2042, 0.1784, 0.6744], ["O", 0.3299, 0.6459, 0.9656], ["O", 0.0674, 0.998, 0.7132], ["O", 0.428, 0.191, 0.7508], ["Al", 0.5564, 0.4373, 0.9376], ["La", 0.0095, 0.3384, 0.7129], ["Al", 0.3424, 0.531, 0.7295], ["O", 0.9449, 0.4902, 0.913], ["Al", 0.8357, 0.4999, 0.9428], ["O", 0.0916, 0.9145, 0.8047], ["La", 0.2441, 0.4139, 0.8031], ["Al", 0.2927, 0.0983, 0.8985], ["O", 0.884, 0.3332, 0.7521], ["La", 0.1791, 0.8593, 0.8502], ["Al", 0.471, 0.6388, 0.9454]]}, "definitions": "The barrier for holes is the channel's valence edge less the insulator's, and that for electrons is the insulator's conduction edge less the channel's. By our own rule, the glass's valence edge passes over one filled level for every 20 anions, which in oxides usually puts it 0.2 to 0.7 eV under the highest, and with nitrogen can put it further. Its conduction edge passes over up to as many empty levels that are spread over fewer than ten atoms.", "run_times": ["r²SCAN and HSE06 on the channel's crystal (8 atoms): 8 s on 16 vCPUs (Intel Xeon).", "melt, quench and vibrations of the glass with PET-MAD, 6 runs (107 atoms): 2,384 to 3,358 s each on 4 vCPUs (AMD EPYC).", "r²SCAN relaxation of the glass in the DFT code, 6 runs (107 atoms): 308 to 1,019 s each on 16 vCPUs (AMD EPYC, Intel Xeon).", "levels of the glass in the DFT code, once with HSE06 and twice with dielectric-dependent PBE0, 6 runs (107 atoms): 234 to 487 s each on 16 vCPUs (AMD EPYC, Intel Xeon).", "melt and quench of the insulator on the channel with PET-MAD, 10 runs (277 atoms): 1,356 to 2,266 s each on 16 vCPUs (AMD EPYC).", "r²SCAN relaxation of the stack in the DFT code, 10 runs (373 atoms): 287 to 717 s each on 16 vCPUs (AMD EPYC, Intel Xeon)."]}